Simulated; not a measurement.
{"formula": "Co2PuCl8", "space_group": "P-1", "property": "magnetic ground state among collinear orders", "method": {"name": "r²SCAN+U+rVV10 (U = 2.3 eV on Co)", "program": "dft", "known_error": "On oxides and halides with a U in our tests, it told rightly whether a magnet has a net moment or is an antiferromagnet in 158 of 184, missed measured ordered moments by 0.3 μB on average, and gave an order to 10 of 11 that really have none."}, "notes": ["The moments are spins alone, and a site's is that within a sphere whose radius is about 0.4 of its atom's shortest bond.", "A label such as Co1 counts that element's sites, in the structure's order.", "The values with spin–orbit coupling rest on a further run, with no atom moved and the spins started along c. All the others leave it out. A small change in an actinide's spin doesn't show that the coupling matters little.", "A partly filled 5f shell has several states in r²SCAN, and a calculation can end in one that is up to 0.1 eV per atom above the lowest, with another gap and another ranking of the magnetic orders.", "The moments on plutonium are the spins alone, without the orbital moment, which opposes the spin and is usually as large or larger. The real moments on plutonium, and their order, may be quite different, or they may vanish.", "r²SCAN puts the filled 5f levels of plutonium too high and the empty ones too low, so the real gap may be much wider than r²SCAN's, as it was by 1.5 to 2 eV in our tests of three dioxides.", "With a U, an order of the d orbitals can distort a crystal far more than it really does."], "caution": "Some of these results are doubtful; see the notes after them.", "values": {"magnetic_order": "ferrimagnetic", "kind_of_order_is_decided_in_this_method": false, "net_moment_μB_per_formula_unit": 4.0, "magnetisation_T": 0.19, "site_moments_μB": {"Co1": -2.67, "Co2": 2.67, "Pu": 3.9, "Cl3": -0.06, "Cl5": -0.09, "Cl8": 0.06, "Cl6": -0.06, "Cl4": -0.09, "Cl1": 0.06}, "with_spin_orbit": {"sizes_of_spin_moments_μB": {"Co": 2.67, "Pu": 3.71}, "net_spin_moment_μB_per_formula_unit": 3.85}, "without_it_on_the_same_k_points": {"sizes_of_spin_moments_μB": {"Co": 2.67, "Pu": 3.9}, "net_spin_moment_μB_per_formula_unit": 4.0}, "list_of_orders": [{"order": "the ground state's order (spins opposed in none of the Co2–Co2 pairs at 3.52 Å, all of the Co1–Pu pairs at 3.98 Å, none of the Co2–Pu pairs at 3.99 Å and none of the Pu–Pu pairs at 6.23 Å)", "energy_meV_per_magnetic_atom": -0.6}, {"order": "spins opposed in none of the Co2–Co2 pairs at 3.52 Å, all of the Co1–Pu pairs at 3.98 Å, all of the Co2–Pu pairs at 3.99 Å and all of the Pu–Pu pairs at 6.23 Å", "energy_meV_per_magnetic_atom": -0.6}, {"order": "spins opposed in none of the Co2–Co2 pairs at 3.52 Å, all of the Co1–Pu pairs at 3.98 Å, none of the Co2–Pu pairs at 3.99 Å and all of the Pu–Pu pairs at 6.23 Å", "energy_meV_per_magnetic_atom": -0.6}, {"order": "Co opposed to Pu (spins opposed in none of the Co2–Co2 pairs at 3.52 Å, all of the Co1–Pu pairs at 3.98 Å, all of the Co2–Pu pairs at 3.99 Å and none of the Pu–Pu pairs at 6.23 Å)", "energy_meV_per_magnetic_atom": 0}, {"order": "spins opposed in all of the Co2–Co2 pairs at 3.52 Å, all of the Co1–Pu pairs at 3.98 Å, all of the Co2–Pu pairs at 3.99 Å and all of the Pu–Pu pairs at 6.23 Å", "energy_meV_per_magnetic_atom": 0.4}]}, "structure": {"cell": {"a": 6.29, "b": 7.964, "c": 10.402, "alpha": 91.37, "beta": 100.84, "gamma": 104.15}, "sites": [["Co", "2i", 0.2488, 0.0644, 0.4372], ["Co", "2i", 0.2492, 0.4408, 0.064], ["Pu", "2i", 0.2536, 0.7456, 0.7477], ["Cl", "2i", 0.0058, 0.431, 0.8443], ["Cl", "2i", 0.0273, 0.8327, 0.9126], ["Cl", "2i", 0.1294, 0.3391, 0.4227], ["Cl", "2i", 0.1445, 0.0601, 0.6555], ["Cl", "2i", 0.3584, 0.7902, 0.4922], ["Cl", "2i", 0.3651, 0.0158, 0.2288], ["Cl", "2i", 0.4798, 0.5128, 0.7261], ["Cl", "2i", 0.4997, 0.2882, 0.9931]], "relaxed_in": "r²SCAN+U+rVV10 (U = 2.3 eV on Co)", "starting_structure": "a calculated one from the Alexandria database"}, "ground_state": {"method": "r²SCAN+U+rVV10", "program": "dft", "energy_above_hull_meV_per_atom": 47}, "notes_on_the_results": {"notes": ["By their coarse meshes of k-points, the list's energies can be several meV off.", "The crystal's relaxation moved far from the starting structure.", "The crystal's relaxation began in space group C2/c with 22 atoms in the primitive cell, and didn't keep that symmetry.", "The magnetic order is undecided, since the lowest states are too close to rank with confidence. One of them has opposed spins and no net moment, and the values are for another. Spins are parallel out to 3.58 Å, and opposed in all of the Co1–Pu pairs at 3.98 Å and in none of the Co2–Pu pairs at 3.99 Å.", "This is the lowest state found from 41 collinear starts. The list's distances and energies, per Co or Pu atom, are from rougher runs with fewer k-points, on the structure relaxed from parallel spins. With the two compared states relaxed and with the full k-points, this state lies 0.6 meV per Co or Pu atom below the state that parallel spins led to. Some spins of a parallel start turned over by themselves, so there is no relaxed parallel state to compare with. The list leaves out further states, from +0.6 up.", "The electrons with a U may settle in several states, and this is the lowest that a search found in this cell. The orbitals with a U have less symmetry than the starting structure, and the atoms were free to follow."]}}